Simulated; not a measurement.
{"formula": "Sc2O3", "space_group": "Ia-3", "property": "point defect", "of": {"defect": "interstitial W"}, "method": {"name": "HSE06 supercell at one k-point, with the atoms relaxed from where r²SCAN left them after a search in PBEsol, and corrected for its size, with r²SCAN's changes of energy in a larger supercell of 160 atoms", "program": "VASP 6.6.1, with our DFT code for the band gap and the permittivities, and pydefect 0.10.1 for the correction", "known_error": "Twelve levels of V to Ni in five semiconductors, none an oxide or halide, lay 0.2 eV too near the valence band on average and up to 0.75; those tests had no larger supercell, no relaxation in the hybrid and no 4d or 5d guest. This method failed a later check on impurities of many sorts, though it would have passed without the cases in Ge. It missed 11 of 52 measured levels, and we allowed at most a fifth. With each missed one put at a band edge, it was off by 17% of the gap on average, and a guess of mid-gap by 24%. That leaves out 54 more, which it hadn't settled or hadn't been run for. Of the 33 in hosts other than Ge it missed 2, and was off by 9%, against that guess's 24%."}, "notes": ["Each charge's spin was chosen at a k-point that splits degenerate levels, and in PBEsol unless another came close there, so a higher one may be the true one. Only its likeliest places were calculated, so a lower one may have been missed. Only the nearest neighbours are listed, so longer bonds may be left out.", "Spin–orbit coupling is left out, though it is strong in the 5d shell of W, so any level or spin that involves that shell is less sure.", "The remaining notes are on the crystal's structure and ground state.", "The gap in r²SCAN is typically 20 to 30% too narrow, by our tests."], "caution": "Some of these results are doubtful; see the notes after them.", "values": {"host_band_gap_eV": 5.72, "stable_charges": [6, 5, 4, 3, 2, 1, 0], "further_charges_may_be_stable": true, "transition_levels": [{"charges": "+6/+5", "above_valence_band_eV": 1.47, "below_conduction_band_eV": 4.25}, {"charges": "+5/+4", "above_valence_band_eV": 1.81, "below_conduction_band_eV": 3.91}, {"charges": "+4/+3", "above_valence_band_eV": 2.26, "below_conduction_band_eV": 3.45}, {"charges": "+3/+2", "above_valence_band_eV": 2.97, "below_conduction_band_eV": 2.74}, {"charges": "+2/+1", "above_valence_band_eV": 3.21, "below_conduction_band_eV": 2.51}, {"charges": "+1/0", "above_valence_band_eV": 4.36, "below_conduction_band_eV": 1.35}], "capture_of_a_carrier": {"charge_before": 2, "captures": "hole", "zero_phonon_line_eV": 2.97, "relaxation_energy_eV": 0.82, "mean_phonon_energy_meV": 73, "huang_rhys_factor": 11.3, "classical_barrier_to_nonradiative_capture_eV": 1.4, "emission_peak_if_radiative_eV": 2.15, "emission_width_at_300_K_eV": 0.61}}, "structure": {"cell": {"a": 9.836}, "sites": [["Sc", "8a", 0, 0, 0], ["Sc", "24d", 0.2859, 0, 0.25], ["O", "48e", 0.0955, 0.1415, 0.6312]], "relaxed_in": "r²SCAN", "starting_structure": "a measured one from the Crystallography Open Database"}, "ground_state": {"method": "r²SCAN", "program": "our DFT code", "energy_above_hull_meV_per_atom": 0, "magnetic_order": "none"}, "notes_on_the_results": {"notes": ["Charges from +6 to 0 were calculated, in a supercell of 80 atoms whose images lie 9.8 Å apart. There, at one mean-value k-point, away from Γ, VASP relaxed 27 defect structures with PBEsol, and then, with r²SCAN, the best at each charge that the defect held. A relaxation stops, often at its first step in the second functional, once it is predicted to gain under 4 meV more in the first or 8 meV in the second, and that gain is counted. One that runs out of steps may have up to 50 meV left. The size correction (after Kumagai and Oba) uses a static permittivity of 15.6.", "VASP then relaxed the perfect cell and seven of the defect's structures in HSE06, on the same lattice. The perfect cell's atoms moved by up to 0.01 Å, which gained 0.01 eV, and the defect's structures were given the same moves beforehand. The valence-band top is the perfect cell's highest level, moved by r²SCAN's step from its k-point to the true top. The gap of 5.72 eV is HSE06's by our DFT code on r²SCAN's structure, plus the 0.02 eV by which relaxing widened it at the cell's k-point.", "With r²SCAN, VASP also relaxed the states that are stable or nearly so in a larger supercell, of 160 atoms whose images lie 13.9 Å apart, and corrected them likewise. That changed their energies by −0.10 eV at +6, −0.06 eV at +5, −0.10 eV at +4, +0.01 eV at +3, −0.03 eV at +2, −0.03 eV at +1 and −0.05 eV at 0. HSE06 wasn't run in that cell, and its energies at those charges are given the same changes. A still larger cell might move a level by up to as much again, either way.", "As the Fermi level rises through the gap, the defect's charge goes from +6 to +5, then +4, then +3, then +2, then +1, then 0. (+6/+5) lies 1.47 eV above the valence-band top and 4.25 eV below the conduction-band bottom. (+5/+4) lies 1.81 eV above the valence-band top and 3.91 eV below the conduction-band bottom. (+4/+3) lies 2.26 eV above the valence-band top and 3.45 eV below the conduction-band bottom. (+3/+2) lies 2.97 eV above the valence-band top and 2.74 eV below the conduction-band bottom. (+2/+1) lies 3.21 eV above the valence-band top and 2.51 eV below the conduction-band bottom. (+1/0) lies 4.36 eV above the valence-band top and 1.35 eV below the conduction-band bottom. No negative state was found to be stable in the gap.", "Counting from the valence-band top, the study from r²SCAN's energies, in HSE06's gap of 5.70 eV on r²SCAN's structure, has (+6/+5) at 1.45 eV; (+5/+4) at 1.86 eV; (+4/+3) at 2.32 eV; (+3/+2) at 2.85 eV; (+2/+1) at 3.03 eV; (+1/0) at 4.18 eV.", "At a charge of +4, with two unpaired electrons and 78% of the atoms' spin on one W, it has 6 O at 1.98 to 2.10 Å. At a charge of +3, with three unpaired electrons and 79% of the atoms' spin on one W, it has 6 O at 2.07 Å. At a charge of +5, with one unpaired electron and 75% of the atoms' spin on one W, it has 6 O at 1.93 to 2.02 Å. At a charge of +2, with two unpaired electrons and 79% of the atoms' spin on one W, it has 6 O at 2.11 Å. At a charge of +6, it has 6 O at 1.89 to 1.96 Å, and one Sc atom has moved 0.8 Å away from it.", "The defect's own relaxation in HSE06 gained 0.04 eV at +6, 0.03 eV at +5, 0.03 eV at +4, 0.02 eV at +3, 0.01 eV at +2, 0.01 eV at +1 and 0.01 eV at 0.", "At a charge of +2 the defect can capture a hole from the valence-band top, which frees 2.97 eV. The atoms then move, by 1.2 amu^½ Å in mass-weighted distance, and give 0.82 eV to phonons, so the emission peaks at 2.15 eV. Of that relaxation, 0.35 eV is the correction for the cell's size, mostly for the ions' polarisation beyond it. The motion and its forces are only those within the cell. By the forces that set off that motion, the phonons' mean energy is 73 meV, and so the Huang–Rhys factor is 11. That makes the band 0.58 eV wide at half its height in the cold, and 0.61 eV at 300 K. The two states' parabolas cross 1.4 eV up, which is the classical barrier to capture without light. Any error in HSE06's gap passes into these energies. Stiff modes rule the phonons' mean energy, so the Huang–Rhys factor is a lower bound. This isn't the light of a transition within W's own d or f shells, which wasn't calculated. In our one test, HSE06 put the emission of C in GaN 0.6 eV too low.", "Where W has a partly filled d or f shell, its levels are less sure, since its starting structures and spins come from semilocal functionals, and a hybrid too can misplace such a shell. No run was made at a negative charge, since the search stops where PBEsol shows no level of the defect's own for more electrons, so such a state isn't ruled out. At a charge of +6 the correction for the cell's size is 5.3 eV. It takes the charge as a point, and hasn't been tested here at so high a charge, so what rests on that state is less sure than usual.", "In r²SCAN another spin lay about as low at a charge of +2. The hybrid may not have been run with that spin, so such a charge may be more stable than it seems here.", "The charge +2 is stable by only 0.12 eV, which is within this method's error, so it may not be stable at all. HSE06 often makes so wide a gap too narrow, by a few tenths of an eV or, in the widest, by over 2 eV, so levels may lie further from one edge or both than is given, and one just inside the true gap may be missed.", "The functionals r²SCAN, HSE06 and DD-RSH-CAM agree that this defect can turn positive (a donor level), and that it is stable at a charge of +6, +5, +4, +3, +2, +1 and 0. A level counts here however deep it is, and needn't dope the crystal. Further charges may be stable in each. Of the levels that can be compared, (+2/+1) differs most: r²SCAN, HSE06 and DD-RSH-CAM put it 53%, 56% and 57% of the way up their gaps, and differ by 4% of the gap. These results aren't independent: each hybrid starts from r²SCAN's structures and spins and tries no other charge, and r²SCAN takes HSE06's band edges.", "Across a series of dopants between the atoms in this crystal, r²SCAN, HSE06 and DD-RSH-CAM mostly agree on the trend of the levels that all three give as values. Among 12 dopants, 86 pairs of those levels have the same charges and lie at least 5% of the gap apart in some functional, and all three put 81 of these pairs in the same order. That leaves out any level that one of them doesn't settle, on which they may agree less. On whether a dopant can turn positive, negative, both or neither anywhere in the gap, they agree for 13 of the 13 whose stable charges all three give.", "The remaining notes are on the crystal's structure and ground state.", "Only estimates put some other structures of this formula higher, so one may still be lower. They rest partly on a stored DFT result in ABINIT's r²SCAN, shifted by a fit to the scale of our DFT code's r²SCAN, and partly on a structure that a learned potential relaxed, and DFT didn't."]}, "run_times": {"this_property": ["Our DFT code, r²SCAN single point (40 atoms, 3×3×3 k-mesh): 9 s on 4 vCPUs (AMD EPYC).", "Our DFT code, HSE06 single point with band energies (40 atoms, 3×3×3 k-mesh, bands at 3 k-points): 2.1 min on 16 vCPUs (AMD EPYC).", "Our DFT code, r²SCAN single point with band energies (40 atoms, 4×4×4 k-mesh, bands at 4 k-points): 6 s on 16 vCPUs (AMD EPYC).", "Our DFT code, r²SCAN DFPT Γ-point phonons, permittivity and Born charges with their ground state (40 atoms, 3×3×3 k-mesh, further k-points of its own for the field's response): 77 s on 16 vCPUs (AMD EPYC).", "pydefect, finite-size charge corrections, 45 runs: 2 to 3 s each on 4 vCPUs, summing to 1.7 min.", "Its runs, timed or not, include those on the perfect crystal, and the semilocal search for the defect's structures."]}}